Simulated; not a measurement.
{"formula": "La3Ni13B2", "space_group": "P6/mmm", "property": "altermagnetism and spin splitting", "method": {"name": "r²SCAN", "program": "dft", "known_error": "Its classing of a given order agreed with a second analysis for all 137 antiferromagnets in our tests, so it is as sure as the calculated order and structure."}, "caution": "The crystal's structure or ground state is in some doubt; see the notes after the results.", "values": {"is_altermagnet": false, "largest_spin_moment_within_a_sphere_μB": 0.47}, "structure": {"cell": {"a": 5.039, "c": 10.859}, "sites": [["La", "1a", 0, 0, 0], ["La", "2e", 0, 0, 0.3277], ["Ni", "3g", 0.5, 0, 0.5], ["Ni", "4h", "1/3", "2/3", 0.3192], ["Ni", "6i", 0.5, 0, 0.1319], ["B", "2c", "1/3", "2/3", 0]], "relaxed_in": "r²SCAN", "starting_structure": "a calculated one from the Materials Project"}, "ground_state": {"method": "r²SCAN", "program": "dft", "energy_above_hull_meV_per_atom": 5, "magnetic_order": "antiferromagnetic", "kind_of_order_is_decided_in_this_method": false}, "notes_on_the_results": {"notes": ["In the calculated order, spins are parallel out to 6.67 Å, and opposed in all of the Ni2–Ni2 pairs at 6.93 Å and in none at 7.02 Å. An element's sites are numbered as they come in the structure. The real crystal's pattern can be another.", "It isn't an altermagnet, since a translation takes one spin's atoms to the other's, which makes the two spins' bands the same at every k-point. None of the orders that were searched is one.", "The remaining notes are on the crystal's structure and ground state.", "The magnetic order is undecided, since the lowest states are too close to rank with confidence. DFT often gives a metal weak moments that the real one lacks, so this one's may not be real."]}}